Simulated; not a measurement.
{"formula": "WC", "space_group": "P-6m2", "property": "relaxed structure and ground state", "method": {"name": "revPBE", "program": "dft", "in_general": "The crystal is relaxed with density functional theory in a plane-wave PAW code, using revPBE, a GGA functional, with spin. DFT starts from a learned potential's guess (PET-MAD or PET-OMat) where that lies near the starting structure, and from the starting structure too where the guess goes far. A few collinear magnetic orders are tried wherever a moment survives, and the relaxation keeps the starting symmetry unless such an order lowers it. All this is at 0 K, for perfectly ordered crystals, without zero-point energy, spin–orbit coupling, a Hubbard U or long-range dispersion forces."}, "values": {"volume_Å3_per_atom": 10.61, "density_g_per_cm3": 15.32, "formation_energy_eV_per_atom": -0.112, "band_gap_eV": 0.0, "magnetic_order": "none"}, "structure": {"cell": {"a": 2.93, "c": 2.854}, "sites": [["W", "1a", 0, 0, 0], ["C", "1d", "1/3", "2/3", 0.5]], "relaxed_in": "revPBE", "starting_structure": "a measured one from the Crystallography Open Database", "before_relaxation": {"space_group": "P-6m2", "cell": {"a": 2.906, "c": 2.838}, "sites": [["W", "1a", 0, 0, 0], ["C", "1d", "1/3", "2/3", 0.5]]}}, "measured": ["Measured at 300 K: a = 2.906 Å and c = 2.838 Å (Litasov et al., Journal of Applied Physics, 2010; COD 1501516). The relaxed volume is 2.2% larger."], "notes_on_the_results": {"notes": ["Relaxed WC: space group P-6m2, 2 atoms in the primitive cell, 10.61 Å³ per atom, 15.32 g/cm³", "Neighbours: W has 6 C at 2.21 Å and 8 W (2 at 2.85 and 6 at 2.93 Å) [WC₆ trigonal prism]. C has 6 W at 2.21 Å.", "Formation energy: −0.112 eV per atom, from bcc W (space group Im-3m) and graphite (space group P6_3/mmc).", "Magnetism: no moments. No lower state came from starting with parallel spins.", "Band gap (revPBE): none, so it is a metal. Its electrons could fill whole bands, but these overlap the next by at least 1.26 eV. The density of states at the Fermi level, averaged over about 0.1 eV, is 0.15 per eV per atom."]}, "run_times": {"this_calculation": ["revPBE single point, 4 runs (2 atoms): from 3 s to 17 s (both of those: 2,940 k-points, spin-polarised, light settings) on 4 vCPUs (Intel Xeon), summing to 28 s.", "revPBE relaxation, 2 runs (2 atoms): 49 s (5,202 k-points, 6 steps) and 55 s (23×23×23 k-mesh, 4 steps) on 4 vCPUs (Intel Xeon).", "revPBE single point with band energies (2 atoms, 2,366 k-points, bands at 642 k-points): 5 s on 4 vCPUs (Intel Xeon).", "Together these used 9.1 vCPU-minutes."]}}